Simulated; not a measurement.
{"formula": "ZrCoIrGa", "space_group": "F-43m", "property": "altermagnetism and spin splitting", "method": {"name": "r²SCAN", "program": "dft", "known_error": "Its classing of a given order agreed with a second analysis for all 137 antiferromagnets in our tests, so it is as sure as the calculated order and structure."}, "notes": ["The values leave out spin–orbit coupling.", "The remaining notes are on the crystal's structure and ground state.", "r²SCAN puts the magnetic metals Cr, Fe and Co too low in energy beside many of their compounds, so one that has been made can seem unstable, most of all where that element is among its competing phases.", "r²SCAN can give a metal moments that are too large, or that the real one lacks, and can choose the wrong order."], "structure": {"cell": {"a": 6.231}, "sites": [["Zr", "4a", 0, 0, 0], ["Co", "4c", 0.25, 0.25, 0.25], ["Ir", "4d", 0.75, 0.75, 0.75], ["Ga", "4b", 0.5, 0.5, 0.5]], "relaxed_in": "r²SCAN", "starting_structure": "a calculated one from the Alexandria database"}, "values": {"is_altermagnet": false, "largest_spin_moment_within_a_sphere_μB": 1.52}, "ground_state": {"method": "r²SCAN", "program": "dft", "energy_above_hull_meV_per_atom": 35, "magnetic_order": "antiferromagnetic"}, "notes_on_the_results": {"notes": ["In the calculated order, spins are opposed in 2/3 of the Co–Co pairs at 4.41 Å and in none at 6.23 Å. The real crystal's pattern can be another.", "It isn't an altermagnet, since a translation takes one spin's atoms to the other's, which makes the two spins' bands the same at every k-point. None of the orders that were searched is one.", "The remaining notes are on the crystal's structure and ground state.", "The crystal's relaxation began in space group I-4m2 with 4 atoms in the primitive cell, and ended within 0.03 Å of the higher symmetry of space group F-43m."]}}